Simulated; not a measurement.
{"property": "capture of carriers at a defect's level", "host": "zinc-blende GaAs", "formula": "GaAs", "space_group": "F-43m", "defect": "N on a site of As next to a vacancy of As", "symbol": "N_As–v_As", "level": "(+1/0)", "series": ["Capture at the levels of N_As–v_As in zinc-blende GaAs", "Capture at the (+1/0) level of N_As in zinc-blende GaAs, alone and with a neighbouring defect", "Capture at the (+1/0) level of v_As in zinc-blende GaAs, alone and with a neighbouring defect"], "method": "Every value is calculated by DFT, and not measured, in our plane-wave PAW DFT code. Each is under its method's name: the screened hybrid HSE06; DD-r²SCAN, which is r²SCAN with a share of 1/ε∞ = 0.086 of unscreened exact exchange; the middle-range hybrid HISS; or plain r²SCAN, whose gap is too narrow. The cell has 216 sites, on r²SCAN's lattice, with one mean-value k-point and smooth cutoffs centred on 480 eV (HSE06 and HISS) and 510 eV (DD-r²SCAN and r²SCAN). The defect's runs and the band edges take large frozen cores for As. Each charge's start came from a search of many sites, shapes and spins in r²SCAN and HSE06, on an earlier build. HSE06 relaxed those starts. To find two states that a downhill path joins, one charge's structure is then given the other charge and relaxed. Each method relaxed both states at those spins, and followed each along the line through the minima, with closed shells kept unpolarised. Lower electronic states were searched for at both minima's structures, and not at the other points. The points take a looser SCF tolerance than the default, which moved a test's energy by under 0.2 meV. Where the carrier leaves its orbital on the defect, the difference of the two curves is extended as a straight line. Levels have Kumagai and Oba's correction (Phys. Rev. B 89, 195205), and count from that method's own band edges. The ions beyond the cell are added, as a second vibration that a point charge displaces, to the relaxation energies, Huang–Rhys factors, light, barriers and cross-sections. Cross-sections follow Alkauskas, Yan and Van de Walle (Phys. Rev. B 90, 075202), on each method's anharmonic curves. All take HSE06's electron–phonon coupling with the bands within 26 meV of the edge, uncorrected for the cell's charge, and a point charge's Sommerfeld factor at HSE06's harmonic mean mass. That analysis is by our own code. There is no spin–orbit coupling, dispersion term, vibrational entropy or narrowing of the gap by vibrations.", "lab_check": {"result": "This kind missed most of the marks that were set before it was compared with measurements. Only its levels passed. The figures are HSE06's, mostly for Si, Ge and GaN, and no gate oxide or silicon nitride was checked.", "levels": "Passed in HSE06 and DD-r²SCAN, and missed in the other two. 55 of 57 were found, and missed by 0.13 eV on average (10% of the gap), and by up to 0.67. DD-r²SCAN's missed by 0.13, HISS's by 0.18 and r²SCAN's by 0.28. Differences within a host missed by 0.14 eV, which is 90% of their mean size, though those over 0.2 eV had the right sign in 93% of pairs. The only three in oxides (Ga₂O₃ and ZnO) were all about 0.4 eV too shallow (34 to 71% of their depth). HSE06's gaps of GaN and AlN are 8% too narrow, and the other hybrids' 5 to 16% too wide. Oxides' gaps may be further off.", "relaxation_energies": "Missed. 20 were too large by 0.17 eV on average (53% of the measured mean), as an offset and not a factor, and the other hybrids' were larger still. In GaN about 0.07 eV of that comes from how the measured ones are defined. Changes within a host were good to 28%, and those over 0.1 eV had the right sign in 96% of pairs. Ten phonon energies were 37% too low, largely as they leave out the ions beyond the cell.", "light": "Missed. All 16 energies were too low, by 0.45 eV on average (17%; DD-r²SCAN's missed by 12% and HISS's by 11%) and by up to 1.3 in ZnO, though changes over 0.2 eV within a host all had the right sign. Ten widths in GaN were within 11% on average, but their order was unreliable.", "cross_sections": "Missed badly. 30 of 44 got a value. The 16 that release under three times their relaxation energy were off by a median factor of 10, and by up to 10⁵. The other 14 were off by a median factor of about 6,000, and by up to 10¹⁰ or more, nearly all too low, as were all 7 at attractive centres.", "barriers": "Missed. The cross-sections' own had a value for only 11, which missed by 0.02 eV on average, or as much as their size. Of the 16 classical barriers on the curves, 8 were under 0.1 eV, and the rest were 0.12 to 2.3 eV. So a high barrier or a small cross-section here doesn't show that the real capture is slow."}, "known_error": "A random sample, of 69 levels of 25 defects, was repeated in HSE06 in a cell about twice as large, at one k-point. In gaps over 2 eV the levels moved by 0.3% of the gap on average, the relaxation energies by 1.5% of their mean and the barriers by 5% of theirs. In narrower gaps those were 1.3%, 7% and 27%, the last mostly in a few cases. Cross-sections typically moved under twofold, but at worst by over 10⁵ (in Ge). By the later, fuller set of those repeats, about one in nine distances between the minima, and one in seven Huang–Rhys factors, moved by 10% or more. Searching 26 crossings in all coordinates changed their barriers by about 20% of their mean, and lowered 5 by over 0.1 eV. In a small cell, VASP's HSE06 repeated 172 sums of the two relaxation energies to 0.3% of their mean in the wider gaps, and to 0.5% in the narrower. In one more it ended in another electronic state, and was 55% higher. A barrier that rests on an extended curve is rough. Searching 61 defects again, with three times the random moves, found a lower state at 7 of their 183 stable charges (4%).", "definitions": "Q is the mass-weighted distance along the straight line from the higher charge's minimum (x = 0) to the lower's (x = 1). A charge's relaxation energy is its energy at the other's structure above its own minimum. Its phonon energy is from the cell's curvature along Q about that minimum, and its Huang–Rhys factor counts the phonons in its relaxation. A barrier on the curves is the least classical energy at which the two states meet, with the carrier at its band's edge. Tunnelling or a crossing off the line can make a real activation energy far lower, and a repulsive centre's field adds to it. Marcus's is (released − λ)²/4λ, for the mean relaxation energy λ, where the two are within twofold. A capture is inverted if it releases more than the final charge's relaxation energy. Light's energies are vertical ones, between the level and that band's edge. They're given where they lie in the gap and both charges keep the carrier on the defect, and don't show that it glows. A width is at half height, for a Gaussian. It takes one vibration along the line for all those in the cell, and so is narrower than they would give wherever soft and stiff ones both take part. A cross-section is for direct capture by many phonons alone, into one final structure, and is the coefficient over √(3kT/m), with the density-of-states mass. It leaves out capture through excited or hydrogen-like states, other vibrations, Auger capture and light, so a real one can be far larger. The carrier is taken to be in its band, though many oxides trap holes by themselves. A host's atom between the sites, with an empty site beside it, has sometimes just swung aside by about 1 Å, with its bonds whole. A small v is a vacancy.", "notes_with_values_in_HSE06_unless_they_name_another_method": ["Some of these results are doubtful; see the notes after them."], "band_gap_eV": {"HSE06": 1.35, "DD-r²SCAN": 1.35, "HISS": 1.72, "r²SCAN": 0.96}, "level_above_valence_band_eV": {"HSE06": 0.81, "DD-r²SCAN": 0.75, "HISS": 1.02, "r²SCAN": 0.54}, "distance_between_the_minima_u½Å": {"HSE06": 4.9, "DD-r²SCAN": 4.77, "HISS": 4.56, "r²SCAN": 4.85}, "longest_move_of_an_atom_Å": {"HSE06": 0.53, "DD-r²SCAN": 0.52, "HISS": 0.5, "r²SCAN": 0.52}, "part_of_each_relaxation_energy_from_ions_beyond_the_cell_eV": 0.01, "states": [{"charge": 1, "net_spin_μB": 0, "structure_in_HSE06": "One N lies on a 4-fold site of As, with 4 Ga at 1.96 to 2.10 Å. A 4-fold site of As is empty, 4.10 Å from the N.", "relaxation_energy_eV": {"HSE06": 0.5, "DD-r²SCAN": 0.49, "HISS": 0.56, "r²SCAN": 0.45}, "phonon_energy_meV": {"HSE06": 14, "DD-r²SCAN": 14, "HISS": 16, "r²SCAN": 14}, "Huang_Rhys_factor": {"HSE06": 35.0, "DD-r²SCAN": 34.0, "HISS": 35.0, "r²SCAN": 32.0}}, {"charge": 0, "net_spin_μB": 1, "structure_in_HSE06": "One N lies on a 4-fold site of As, with 4 Ga at 2.03 to 2.07 Å. A 4-fold site of As is empty, 4.14 Å from the N. Of the host's other atoms, these have drawn together: Ga–Ga from 4.01 to 2.90 Å.", "relaxation_energy_eV": {"HSE06": 0.51, "DD-r²SCAN": 0.52, "HISS": 0.57, "r²SCAN": 0.47}, "phonon_energy_meV": {"HSE06": 14, "DD-r²SCAN": 15, "HISS": 16, "r²SCAN": 14}, "Huang_Rhys_factor": {"HSE06": 35.0, "DD-r²SCAN": 35.0, "HISS": 35.0, "r²SCAN": 34.0}}], "electron_capture": {"reaction": "N_As–v_As(+1) + e⁻ → N_As–v_As(0)", "centre": "attractive", "energy_released_eV": {"HSE06": 0.54, "DD-r²SCAN": 0.59, "HISS": 0.7, "r²SCAN": 0.42}, "barrier_rests_on_an_extended_curve_in": "HSE06, DD-r²SCAN, HISS and r²SCAN", "barrier_on_the_curves_eV": {"HSE06": 0.0, "DD-r²SCAN": 0.0, "HISS": 0.01, "r²SCAN": 0.0}, "Marcus's_barrier_eV": {"HSE06": 0.0, "DD-r²SCAN": 0.0, "HISS": 0.01, "r²SCAN": 0.0}, "emitted_light_eV": {"DD-r²SCAN": 0.07, "HISS": 0.13}, "absorbed_light_that_frees_the_carrier_eV": {"HSE06": 1.04, "DD-r²SCAN": 1.09, "HISS": 1.26, "r²SCAN": 0.87}, "direct_multiphonon_cross_section_at_300_K_cm²": {"HSE06": 4.2e-13, "DD-r²SCAN": 3.7e-13, "HISS": 2.4e-13, "r²SCAN": 2.3e-13}, "its_range_among_the_hybrids_in_decades": 0.2, "in_HSE06": {"coupling_eV_per_u½Å": 0.039, "coupling_taken_at": "N_As–v_As(0)", "Sommerfeld_factor_at_300_K": 3.2, "coefficient_at_300_K_cm³_per_s": 2e-05, "cross_section_cm²": {"150 K": 1e-12, "450 K": 2.4e-13}, "its_activation_energy_near_300_K_eV": -0.03}}, "hole_capture": {"reaction": "N_As–v_As(0) + h⁺ → N_As–v_As(+1)", "centre": "neutral", "energy_released_eV": {"HSE06": 0.81, "DD-r²SCAN": 0.75, "HISS": 1.02, "r²SCAN": 0.54}, "barrier_on_the_curves_eV": {"HSE06": 0.1, "DD-r²SCAN": 0.08, "HISS": 0.2, "r²SCAN": 0.01}, "Marcus's_barrier_eV": {"HSE06": 0.05, "DD-r²SCAN": 0.03, "HISS": 0.09, "r²SCAN": 0.0}, "emitted_light_eV": {"HSE06": 0.31, "DD-r²SCAN": 0.26, "HISS": 0.46, "r²SCAN": 0.09}, "its_width_at_0_K_eV": {"HSE06": 0.17, "DD-r²SCAN": 0.16, "HISS": 0.19}, "absorbed_light_that_frees_the_carrier_eV": {"HSE06": 1.32, "DD-r²SCAN": 1.28, "HISS": 1.59}, "direct_multiphonon_cross_section_at_300_K_cm²": {"HSE06": 8.2e-16, "DD-r²SCAN": 1.7e-15, "HISS": 3.3e-17, "r²SCAN": 1.2e-14}, "its_range_among_the_hybrids_in_decades": 1.7, "in_HSE06": {"coupling_eV_per_u½Å": 0.007, "coupling_taken_at": "N_As–v_As(+1)", "Sommerfeld_factor_at_300_K": 1.0, "coefficient_at_300_K_cm³_per_s": 1.3e-08, "cross_section_cm²": {"150 K": 1.3e-16, "450 K": 1.7e-15}, "its_activation_energy_near_300_K_eV": 0.06}}, "agreement_between_methods": {"the_level_lies": {"in the gap's upper half": "HSE06, DD-r²SCAN, HISS and r²SCAN"}, "the_lower_barrier_on_the_curves_is": {"the electron's": "HSE06, DD-r²SCAN and HISS", "neither, within 0.05 eV or both too high": "r²SCAN"}, "the_electron's_capture_is": {"inverted": "HSE06, DD-r²SCAN and HISS", "not inverted": "r²SCAN"}, "the_hole's_capture_is": {"inverted": "HSE06, DD-r²SCAN, HISS and r²SCAN"}, "range_of_λ_among_the_hybrids_as_percent_of_its_mean": 11}, "atoms_in_HSE06": {"orbital_that_takes_the_carrier": "By Löwdin's projections at x = 0.4 and one k-point, which can make like atoms differ, it has 36% on Ga1 (mostly p), 6% on N1 (mostly p) and 5% on As2 (mostly p), and 10% on the half of the atoms that is furthest from the defect.", "bonds_and_near_distances_that_change_most_Å_from_+1_to_0": ["Ga1–Ga2 4.212 → 3.642", "Ga1–Ga7 4.701 → 4.206", "Ga3–Ga1 4.485 → 4.117", "Ga1–N1 1.958 → 2.069", "Ga1–As1 2.453 → 2.559", "Ga1–As2 2.454 → 2.559", "N1–Ga6 2.102 → 2.031", "Ga5–N1 2.092 → 2.051", "Ga3–Ga2 2.938 → 2.897"], "shortest_distances_between_a_vacancy's_neighbours_Å": ["Ga–Ga 2.94 → 2.90 (4.01 in the perfect crystal)", "Ga–Ga 4.21 → 3.64 (4.01 in the perfect crystal)", "Ga–Ga 4.00 → 3.93 (4.01 in the perfect crystal)", "Ga–Ga 4.00 → 4.01 (4.01 in the perfect crystal)", "Ga–Ga 4.49 → 4.12 (4.01 in the perfect crystal)", "Ga–Ga 4.70 → 4.21 (4.01 in the perfect crystal)"], "columns": "atom | place at x = 0, in Å from the defect's middle | move to x = 1, in Å | moments at x = 0 and 1, in μB | Bader charges likewise", "nearest_atoms": ["N1 | 1.45 -1.45 0.02 | 0.02 -0.03 -0.06 | 0.00 0.07 | -1.55 -1.55", "Ga1 | 0.49 -0.48 1.42 | -0.25 0.26 -0.38 | 0.00 0.36 | 1.02 0.74", "Ga2 | -0.43 2.80 -1.06 | -0.01 -0.07 0.07 | 0.00 0.03 | 0.53 0.53", "Ga3 | -2.52 2.82 1.00 | 0.00 0.02 0.02 | 0.00 0.04 | 0.54 0.56", "Ga4 | 0.22 -2.63 -1.17 | 0.03 0.00 -0.01 | 0.00 0.01 | 1.03 1.04", "Ga5 | 2.57 -0.18 -1.20 | 0.00 -0.03 -0.01 | 0.00 0.01 | 1.00 1.02", "Ga6 | 2.69 -2.67 1.20 | -0.05 0.05 -0.03 | 0.00 0.02 | 0.98 1.04", "Ga7 | -3.07 -0.14 -1.63 | 0.04 -0.01 0.03 | 0.00 0.01 | 0.73 0.73", "As1 | -1.37 -1.40 2.72 | 0.04 0.05 -0.02 | 0.00 0.07 | -0.81 -0.81", "As2 | 1.40 1.39 2.72 | -0.04 -0.03 -0.01 | 0.00 0.07 | -0.80 -0.81"]}, "curves_in_HSE06": {"columns": "x | Q in u½Å | the cell's energy in eV above its own minimum, of N_As–v_As(+1) | of N_As–v_As(0). Brackets mark a point that the curve leaves out, as one charge's electrons are changing their state there or before it, and a dash one that wasn't obtained.", "points": ["-2.12 | -10.40 | 2.550 | –", "-1.56 | -7.62 | 1.393 | –", "-1.02 | -5.00 | 0.601 | –", "-0.51 | -2.48 | 0.147 | (0.623)", "0.00 | 0.00 | 0.000 | 0.497", "0.20 | 0.98 | 0.022 | 0.345", "0.40 | 1.96 | 0.086 | 0.204", "0.60 | 2.94 | 0.189 | 0.093", "0.80 | 3.92 | 0.324 | 0.024", "1.00 | 4.90 | 0.485 | 0.000", "1.49 | 7.30 | 0.942 | 0.130", "2.06 | 10.07 | (1.491) | 0.523", "2.62 | 12.85 | (2.059) | 1.082", "3.19 | 15.62 | – | 1.857"]}, "host_crystal": {"primitive_cell_Å": ["2.8340 -2.8341 0.0000", "-2.8340 0.0000 -2.8340", "2.8340 2.8341 0.0000"], "supercell_matrix": [[3, 6, 3], [3, 0, 3], [3, 0, -3]], "nearest_image_Å": 17, "means_over_directions_in_r²SCAN": {"optical_permittivity": 11.67, "static_permittivity": 13.6, "mean_longitudinal_optical_phonon_meV": 36}, "masses_of_one_band_and_valley_in_HSE06": {"electron": {"density_of_states": 0.061, "harmonic_mean": 0.061}, "hole": {"density_of_states": 0.58, "harmonic_mean": 0.13}}}, "notes_on_the_results": {"notes_with_values_in_HSE06_unless_they_name_another_method": ["N_As–v_As(0) is never the lowest charge (a negative U), by at least 0.02 eV: +1 and -1 are equal at 0.79 eV from the valence band's edge.", "In r²SCAN the curves leave out one or more points at or between the minima, from where the energy or slope breaks from their trend, so barriers beyond that are less sure.", "In this host bonds that should be equal can come out slightly unequal. "]}, "run_times": ["HSE06 relaxation and search for lower electronic states in our DFT code, 3 runs (215 atoms): 40 to 60 s each on one H100.", "HSE06 in our DFT code: both charges' relaxations, the points of both curves, and the searches for lower electronic states (215 atoms): 425 s on one H100.", "HSE06 relaxation of the perfect supercell, and band edges in the primitive cell, in our DFT code (216 atoms): 14 s on one H200.", "HSE06 electron–phonon couplings with the band edges in our DFT code (215 atoms): 496 s on one H100.", "DD-r²SCAN in our DFT code: both charges' relaxations, the points of both curves, and the searches for lower electronic states (215 atoms): 468 s on one H100.", "DD-r²SCAN relaxation of the perfect supercell, and band edges in the primitive cell, in our DFT code (216 atoms): 17 s on one H100.", "HISS in our DFT code: both charges' relaxations, the points of both curves, and the searches for lower electronic states (215 atoms): 490 s on one H100.", "HISS relaxation of the perfect supercell, and band edges in the primitive cell, in our DFT code (216 atoms): 37 s on one H100.", "r²SCAN in our DFT code: both charges' relaxations, the points of both curves, and the searches for lower electronic states (215 atoms): 4,026 s on 32 vCPUs (Intel Xeon Platinum 8488C).", "r²SCAN relaxation of the perfect supercell, and band edges in the primitive cell, in our DFT code (216 atoms): 69 s on 32 vCPUs (AMD EPYC 9755)."]}